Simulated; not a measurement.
{"formula": "CsICl2", "space_group": "R-3m", "property": "electric field gradients and quadrupole couplings", "method": {"name": "r²SCAN+rVV10", "program": "dft", "known_error": "In our tests on 74 crystals, 83 quadrupole couplings of various elements lay typically 10% from the measured ones, and within 25% four times in five, though small ones can be far off."}, "notes": ["The gradients are for atoms at rest. Vzz is the tensor's principal value of largest size. A coupling is the size of eQVzz/h, for the isotope's tabulated quadrupole moment Q (Stone, IAEA, INDC(NDS)-0833, 2021).", "Spin–orbit coupling is left out, which can move the gradients at and beside I. In our tests it moved some heavy elements' by next to nothing, and Bi's in Bi₂Se₃ by over half.", "The remaining notes are on the crystal's structure and ground state.", "The gap of a halide in r²SCAN+rVV10 is typically 25 to 35% too narrow, by our tests."], "structure": {"cell": {"a": 6.219, "c": 12.279}, "sites": [["Cs", "3a", 0, 0, 0], ["I", "3b", 0, 0, 0.5], ["Cl", "6c", 0, 0, 0.2919]], "relaxed_in": "r²SCAN+rVV10", "starting_structure": "a measured one from the Crystallography Open Database"}, "values": {"sites": {"Cs": {"Vzz_1e21_V_per_m2": 3.34, "asymmetry": 0.0, "isotope": "133Cs", "quadrupole_coupling_size_MHz": 0.277, "highest_NQR_line_MHz": 0.059}, "I": {"Vzz_1e21_V_per_m2": 176, "asymmetry": 0.0, "isotope": "127I", "quadrupole_coupling_size_MHz": 2928, "highest_NQR_line_MHz": 878}, "Cl": {"Vzz_1e21_V_per_m2": 21.8, "asymmetry": 0.0, "Vzz_axis": "along c (towards a neighbouring I)", "isotope": "35Cl", "quadrupole_coupling_size_MHz": 43.1, "highest_NQR_line_MHz": 21.5}}}, "ground_state": {"method": "r²SCAN+rVV10", "program": "dft", "energy_above_hull_meV_per_atom": 0, "magnetic_order": "none"}, "notes_on_the_results": {"notes": ["By Löwdin's projections, Cl's p orbital along the axis of Vzz holds 1.55 electrons, and the two across it 1.91 each on average. These counts move charge from anions to cations, so they compare only between sites with like neighbours, and to about 0.03 electron. In our tests such counts followed large changes of a gradient, but not always those of about 10%."]}, "run_times": {"this_property": ["r²SCAN+rVV10 single point with electric field gradients (4 atoms, 7×7×7 k-mesh): 5 s on 4 vCPUs (AMD EPYC).", "r²SCAN+rVV10 single point (4 atoms, 7×7×7 k-mesh): 5 s on 4 vCPUs (AMD EPYC).", "Together these used 40 vCPU-seconds."]}}